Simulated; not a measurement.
{"formula": "C7H9NO", "space_group": "Pc", "property": "relaxed structure and formation energy", "method": {"name": "r²SCAN+rVV10", "program": "dft", "known_error": "On molecular and organic crystals with hydrogen in our tests, none with a Hubbard U, it put 14 formation energies 0.1 eV per atom below their measured enthalpies, and made volumes 5% too small, on average. Its competing phases and elements may have used any of our builds. Put on one zero, their energies agreed within 0.13 meV per atom in nine of ten, but about one magnetic run in fifty ended in another state."}, "notes": ["The hull is built from a list of measured and predicted phases of these elements, in the same method. Most of those were relaxed by a learned potential and then loosely by DFT, which in a few left the potential's cell as it was.", "The formation energy leaves out zero-point energy, which matters with so much hydrogen, and in our tests those of compounds rich in N–H bonds lay 0.06 to 0.19 eV per atom below their measured enthalpies.", "The cohesive energy is relative to free atoms, and not to free molecules.", "An organic compound can lie far above the hull and still keep, since its bonds change only over high barriers.", "The groups are judged by their atoms' distances, and leave out bonds to metals.", "A label such as C1 counts that element's sites, in the structure's order.", "The formation energy is relative to graphite, H₂ molecules, O₂ molecules and N₂ molecules.", "Our list of phases has no other structure of this formula, so none was compared.", "In a crystal of molecules, the gap in r²SCAN+rVV10 was typically 35 to 45% narrower than by G₀W₀ in our tests."], "structure": {"cell": {"a": 5.483, "b": 7.705, "c": 7.733, "beta": 111.73}, "sites": [["C", "2a", 0, 0.1294, 0], ["C", "2a", 0.0461, 0.2997, 0.748], ["C", "2a", 0.255, 0.1743, 0.1168], ["C", "2a", 0.2974, 0.3442, 0.8683], ["C", "2a", 0.4043, 0.2833, 0.0503], ["C", "2a", 0.8977, 0.1911, 0.8172], ["C", "2a", 0.9344, 0.3617, 0.5507], ["H", "2a", 0.056, 0.4633, 0.5266], ["H", "2a", 0.2358, 0.0413, 0.3397], ["H", "2a", 0.4141, 0.4272, 0.8156], ["H", "2a", 0.4875, 0.1765, 0.3956], ["H", "2a", 0.6034, 0.3173, 0.139], ["H", "2a", 0.5637, 0.0659, 0.7552], ["H", "2a", 0.7359, 0.4129, 0.5157], ["H", "2a", 0.9219, 0.2558, 0.4528], ["H", "2a", 0.8805, 0.0468, 0.0507], ["O", "2a", 0.6555, 0.1469, 0.6977], ["N", "2a", 0.3678, 0.0984, 0.2941]], "relaxed_in": "r²SCAN+rVV10", "before_relaxation": {"source": "a measured one from the Crystallography Open Database", "space_group": "Pc", "cell": {"a": 5.599, "b": 7.971, "c": 7.818, "beta": 112.27}, "sites": [["C", "2a", 0, 0.1271, 0], ["C", "2a", 0.0414, 0.3021, 0.7561], ["C", "2a", 0.2519, 0.1693, 0.1178], ["C", "2a", 0.2896, 0.343, 0.8771], ["C", "2a", 0.3974, 0.2786, 0.0562], ["C", "2a", 0.8981, 0.192, 0.8205], ["C", "2a", 0.9288, 0.3697, 0.5605], ["H", "2a", 0.0547, 0.4438, 0.5394], ["H", "2a", 0.2459, 0.041, 0.3243], ["H", "2a", 0.3894, 0.4175, 0.8363], ["H", "2a", 0.4569, 0.161, 0.3773], ["H", "2a", 0.5678, 0.3087, 0.1354], ["H", "2a", 0.5779, 0.077, 0.7513], ["H", "2a", 0.7711, 0.433, 0.5429], ["H", "2a", 0.8877, 0.2762, 0.4727], ["H", "2a", 0.8989, 0.0547, 0.042], ["O", "2a", 0.6566, 0.1501, 0.699], ["N", "2a", 0.3661, 0.0898, 0.2934]]}}, "values": {"formation_energy_eV_per_atom": -0.209, "energy_above_hull_meV_per_atom": 125, "cohesive_energy_eV_per_atom": 4.8, "band_gap_eV": 3.88, "gap_is_direct": false, "least_direct_gap_eV": 3.96, "density_g_per_cm3": 1.35, "volume_Å3_per_atom": 8.43, "magnetic_order": "none", "covalent_groups_of_non_metals_per_formula_unit": {"C7H9NO": 1}, "dimensions_of_bonding": 0, "is_polar": true, "nearest_neighbours_Å": {"H–O": 1.0, "H–N": 1.01, "C–H": 1.08, "C–O": 1.35, "C–C": 1.39}, "neighbours": {"C1, C4 and C5": "1 H at 1.08 to 1.09 Å and 2 C at 1.39 to 1.40 Å (C–C–C 119 to 122°)", "C2": "3 C (1 at 1.39, 1 at 1.40 and 1 at 1.50 Å)", "C3": "2 C at 1.40 Å and 1 N at 1.41 Å", "C6": "1 O at 1.35 Å and 2 C at 1.40 Å", "C7": "3 H (2 at 1.09 and 1 at 1.10 Å) and 1 C at 1.50 Å", "H1, H3, H5, H7, H8 and H9": "1 C at 1.08 to 1.10 Å", "H2": "1 N at 1.01 Å", "H4": "1 N at 1.01 Å, facing 1 O at 2.18 Å (N–H···O 131°)", "H6": "1 O at 1.00 Å, facing 1 N at 1.76 Å (O–H···N 164°)", "O": "1 H at 1.00 Å and 1 C at 1.35 Å", "N": "2 H at 1.01 Å (109° apart) and 1 C at 1.41 Å"}, "lowest_mixture_of_other_formulas": [{"formula": "NH3·H2O", "space_group": "Pbca", "share_of_atoms": 0.389, "formation_energy_eV_per_atom": -0.675}, {"formula": "C", "share_of_atoms": 0.333}, {"formula": "CH4", "space_group": "I-43m", "share_of_atoms": 0.278, "formation_energy_eV_per_atom": -0.258, "structure_is_from": "the Materials Project"}], "energy_above_that_mixture_meV_per_atom": 125}, "measured": ["Measured at 105 K: a = 5.599 Å, b = 7.971 Å, c = 7.818 Å and β = 112.27° (Journal of the American Chemical Society, 2005; COD 4111839). The relaxed volume is 6.0% smaller. In the measured cell, the relaxed fractional coordinates put every atom but H within 0.09 Å of its measured place, and every H within 0.30 Å. A measured place of H is often rough, above all where it was found with X-rays, which hardly see H and put it too near the atom that it is bonded to.", "Measured: volume 8.97 Å³/atom (105 K, diffraction)."], "notes_on_the_results": {"notes": ["DFT reaches this structure both by itself and after a learned potential has taken the relaxation's first steps. No distortion of lower symmetry was looked for, except any that an order of spins or orbitals brings, so the crystal may be unstable against one.", "Its volume ends 6% smaller than in the measured structure from which it began. The calculation leaves out thermal and zero-point expansion.", "The strongest bonds, judged by their lengths, form separate C₇H₉ON groups, and the shortest contact between those is H–N at 1.76 Å. Between atoms other than H it is O–N at 2.74 Å.", "No moments survive from a start with parallel spins.", "The band gap is indirect, from a point near k = (0.56, 0, −0.29) to Γ. The least direct gap lies at a point near k = (0.01, 0.15, 0). Here k is in the reciprocal axes of the conventional cell."]}, "run_times": {"relaxation_and_ground_state": ["The learned potential PET-MAD, first guess at the structure, which DFT may not use (36 atoms): 22 s on 4 vCPUs (Intel Xeon).", "r²SCAN+rVV10 single point, 2 runs (36 atoms, 36 k-points, spin-polarised): 8 to 9 s each on 16 vCPUs (AMD EPYC).", "r²SCAN+rVV10 relaxation, 5 runs (36 atoms): from 7 s (36 k-points, 2 steps) to 43 s (150 k-points, 2 steps) on 16 vCPUs, summing to 91 s.", "r²SCAN+rVV10 single point with band energies, 3 runs (36 atoms, 36 k-points): from 9 s (bands at 26 k-points) to 37 s (bands at 99 k-points) on 16 vCPUs, summing to 56 s.", "Together these used 45 vCPU-minutes."]}}